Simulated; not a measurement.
{"formula": "Na3NdTb2Se6", "space_group": "C2/m", "property": "band gap", "method": {"name": "HSE06, without phonons or spin–orbit coupling", "program": "our DFT code", "known_error": "In our tests on six semiconductors with 4f electrons in the core, HSE06's gap was narrower than the measured one, mostly an edge of absorption, by 0.35 eV on average and by up to 0.6."}, "notes": ["HSE06's band edges were sought on its k-mesh, at points where the ground state's bands lie at or near their edges, and where its own levels pointed to a narrower gap. So a place that symmetry doesn't fix is usually taken from those bands, and is only rough.", "Real 4f levels can lie within the gap, and absorb light below it.", "Coordinates of k are in the reciprocal axes of the conventional cell.", "The remaining notes are on the crystal's structure and ground state.", "Nd and Tb are calculated as trivalent, with their 4f electrons held in the core, so those moments and levels are left out. Their PAW files are pslibrary's, regenerated with an added f projector that was set by agreement with VASP."], "structure": {"cell": {"a": 7.213, "b": 12.493, "c": 7.279, "beta": 109.3}, "sites": [["Na", "2a", 0, 0, 0], ["Na", "4g", 0, 0.3346, 0], ["Nd", "2d", 0, 0.5, 0.5], ["Tb", "4h", 0, 0.1669, 0.5], ["Se", "4i", 0.2381, 0, 0.7362], ["Se", "8j", 0.249, 0.3297, 0.7358]], "relaxed_in": "r²SCAN+rVV10", "starting_structure": "a calculated one from the Alexandria database"}, "values": {"band_gap_eV": 2.56, "gap_type": "indirect", "valence_top_at": "Γ", "conduction_bottom_at": "zone-boundary point k = (0, 1, 0)", "least_direct_gap_eV": 3.02, "least_direct_gap_at": "near k = (0, 0.85, 0)"}, "ground_state": {"method": "r²SCAN+rVV10", "program": "our DFT code", "energy_above_hull_meV_per_atom": 2, "band_gap_eV": 2.12, "magnetic_order_without_4f_moments": "none"}, "run_times": {"this_property": ["Our DFT code, HSE06 single point with band energies (12 atoms, 36 k-points, bands at 5 k-points): 3.8 min on 16 vCPUs (Intel Xeon)."]}}